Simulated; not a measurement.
{"formula": "Cd3TeS2", "space_group": "Fdd2", "property": "point defect", "of": {"defect": "F on Te's site"}, "method": {"name": "DD-RSH-CAM supercell at one k-point, with the atoms held where r²SCAN+rVV10 left them after a search in PBEsol, and corrected for its size", "program": "VASP 6.6.1, with our DFT code for the band gap and the permittivities, and pydefect 0.10.1 for the correction", "known_error": "Seventeen donors' levels were 0.19 eV from measured ones on average, but the six deeper than 0.1 eV were 0.4 off and the worst 1.7."}, "notes": ["Charges from +1 to −1 were calculated, in a supercell of 72 atoms whose images lie 12.1 Å apart. There, at one mean-value k-point, away from Γ, VASP relaxed 13 defect structures with PBEsol, and then, with r²SCAN+rVV10, the best at each charge that the defect held. A relaxation stops, often at its first step in the second functional, once it is predicted to gain under 4 meV more in the first or 8 meV in the second, and that gain is counted. One that runs out of steps may have up to 50 meV left. The size correction (after Kumagai and Oba) uses a static permittivity of 9.8 to 9.9 by axis.", "Only the nearest neighbours are listed, so longer bonds may be left out.", "The remaining notes are on the crystal's structure and ground state.", "Without spin–orbit coupling, a narrow gap in r²SCAN+rVV10 of a compound of Sb, Te, Hg or Tl can be too wide as well as too narrow."], "structure": {"cell": {"a": 8.579, "b": 25.74, "c": 12.114}, "sites": [["Cd", "16b", 0.0005, 0.2406, 0], ["Cd", "16b", 0.0184, 0.4186, 0.5164], ["Cd", "16b", 0.0182, 0.0783, 0.511], ["Te", "16b", 0.0017, 0.3295, 0.1331], ["S", "8a", 0, 0, 0.1355], ["S", "8a", 0, 0, 0.6361], ["S", "16b", 0.0006, 0.164, 0.1334]], "relaxed_in": "r²SCAN+rVV10", "starting_structure": "a calculated one from the Alexandria database"}, "values": {"host_band_gap_eV": 2.1, "stable_charges": [1, -1], "transition_levels": [{"charges": "+1/-1", "above_valence_band_eV": 1.96, "below_conduction_band_eV": 0.13}]}, "ground_state": {"method": "r²SCAN+rVV10", "program": "our DFT code", "energy_above_hull_meV_per_atom": 23, "magnetic_order": "none"}, "notes_on_the_results": {"notes": ["VASP then ran DD-RSH-CAM on three of the defect's structures and on the perfect cell, with the atoms held. Those are the states that were stable in r²SCAN or might become so, and the hybrid hasn't tested any other charge. The valence-band top is the perfect cell's highest level, moved by r²SCAN's step from its k-point to the true top, and the gap of 2.1 eV is DD-RSH-CAM's by our DFT code. These values leave out spin–orbit coupling, which narrows the ground state's gap by 0.10 eV. DD-RSH-CAM's share of exact exchange falls from 100% at short range to 16% at long range, which is the inverse of the crystal's electronic permittivity, and is half way between at 0.4 Å.", "As the Fermi level rises through the gap, the defect's charge goes from +1 to −1. (+1/−1) lies 1.96 eV above the valence-band top and 0.13 eV below the conduction-band bottom. It takes more than one electron at once (negative U), and there the charge 0 lies 0.12 eV higher by a hydrogen-like estimate.", "Counting from the valence-band top, the study from r²SCAN+rVV10's energies, in HSE06's gap of 1.7 eV, has (+1/−1) at 1.51 eV. That puts (+1/−1) 0.16 eV below HSE06's conduction-band bottom.", "At a charge of +1, it has 3 Cd at 2.34 to 2.40 Å, where Te had 4 Cd at 2.80 Å (of which 1 Cd is now 3.77 Å away), and lies 0.6 Å off the site. At a charge of −1, it has 3 Cd at 2.20 to 2.95 Å, where Te had 4 Cd at 2.80 Å (of which 1 Cd is now 3.08 Å away), and lies 1.2 Å off the site, and 2 Cd atoms have moved 0.8 to 0.9 Å towards the defect's site."]}, "run_times": {"this_property": ["Our DFT code, r²SCAN DFPT permittivity and Born charges with their ground state (24 atoms, 48 k-points, further k-points of its own for the field's response): 3.5 min on 16 vCPUs (AMD EPYC).", "Our DFT code, RPA@r²SCAN dielectric matrix at one q-point with its ground state (24 atoms, 2 k-points, 2,790 empty bands, 100 eV screening cutoff): 2.2 min on 16 vCPUs (AMD EPYC).", "Our DFT code, DD-RSH-CAM single point (24 atoms, 32 k-points): 7.9 min on 32 vCPUs (AMD EPYC).", "Our DFT code, r²SCAN single point (24 atoms, 15 k-points): 34 s on 4 vCPUs (AMD EPYC).", "Our DFT code, r²SCAN single point (24 atoms, 75 k-points): 25 s on 16 vCPUs (AMD EPYC).", "Our DFT code, r²SCAN single point with band energies (24 atoms, 15 k-points, bands at 33 k-points): 31 s on 16 vCPUs (AMD EPYC).", "Our DFT code, r²SCAN single point with band energies (24 atoms, 15 k-points, bands at 4 k-points): 37 s on 4 vCPUs (AMD EPYC).", "Our DFT code, HSE06 single point (24 atoms, 32 k-points): 5.4 min on 32 vCPUs (AMD EPYC).", "Our DFT code, r²SCAN single point with band energies (24 atoms, 32 k-points, bands at 4 k-points): 42 s on 4 vCPUs (AMD EPYC).", "Our DFT code, r²SCAN DFPT Γ-point phonons, permittivity and Born charges with their ground state (24 atoms, 48 k-points, further k-points of its own for the field's response): 7.0 min on 16 vCPUs (AMD EPYC).", "pydefect, finite-size charge corrections, 16 runs: 2 to 3 s each on 4 vCPUs, summing to 33 s.", "Its runs, timed or not, include those on the perfect crystal, and the semilocal search for the defect's structures."]}}